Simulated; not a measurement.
{"formula": "Ba2MgNpO6", "space_group": "Fm-3m", "property": "band gap", "method": {"name": "HSE06, without phonons or spin–orbit coupling", "program": "our DFT code", "known_error": "We have no test on such magnets, and in our tests on four magnetic dioxides of actinides HSE06 missed the measured gap by 0.3 eV on average."}, "notes": ["Whether the gap is direct is judged in the zone of the magnetic cell, which is twice as large as the crystal's primitive cell and folds its bands.", "Spin–orbit coupling, which is left out, splits a partly filled f shell, and may change this gap markedly.", "The remaining notes are on the crystal's structure and ground state.", "A partly filled 5f shell has several states in r²SCAN, and a calculation can end in one that is up to 0.1 eV per atom above the lowest, with another gap and another ranking of the magnetic orders.", "The ground state's moments on neptunium are the spins alone, without the orbital moments that spin–orbit coupling brings. The real moments on neptunium, and their order, may be quite different, or they may vanish.", "r²SCAN puts the filled 5f levels of neptunium too high and the empty ones too low, so the real gap may be much wider than r²SCAN's, as it was by 1.5 to 2 eV in our tests of three dioxides.", "r²SCAN can choose the wrong magnetic order, or give one to a crystal that really has none."], "values": {"band_gap_eV": 4.11, "gap_type": "indirect", "least_direct_gap_eV": 4.17, "band_gap_with_spin_orbit_eV": null}, "structure": {"cell": {"a": 8.355}, "sites": [["Ba", "8c", 0.25, 0.25, 0.25], ["Mg", "4a", 0, 0, 0], ["Np", "4b", 0.5, 0.5, 0.5], ["O", "24e", 0.2528, 0, 0]], "relaxed_in": "r²SCAN", "starting_structure": "a calculated one from the Alexandria database"}, "ground_state": {"method": "r²SCAN", "program": "our DFT code", "energy_above_hull_meV_per_atom": 0, "band_gap_eV": 2.34, "band_gap_with_spin_orbit_eV": 1.95, "magnetic_order": "antiferromagnetic"}, "repeats": [{"of": "relaxation and ground state", "report": ["Where the record gives no value, any figure that this repeat has for it isn't a value either.", "VASP relaxed Ba₂MgNpO₆ again in r²SCAN, from our DFT code's structure but with its own starting spins, with VASP's own PAW files and energies of the elements. Our DFT code's values are in brackets.", "It has space group Fm-3m, with a = 8.349 Å (8.355 Å).", "Formation energy: −3.258 eV per atom (−3.228).", "Volume: 14.55 Å³ per atom (14.58).", "Gap in HSE06: 4.12 eV (4.11).", "Gap in r²SCAN: 2.34 eV (2.34).", "Net moment: 1.00 μB per formula unit (0.00).", "Largest site moment: 1.01 μB (1.01).", "In r²SCAN the two codes' formation energies differed by 0.02 to 0.12 eV per atom in over a third of the compounds of Ce and U to Cm that were tested. The cause may lie in their PAW files, or in f electrons that settle in different orbitals, which neither code searches for.", "Magnetism: undecided, since the lowest states are too close to rank with confidence. One has opposed spins and no net moment, and the results here are for another, which is ferromagnetic, with a net moment of 1.00 μB per formula unit (μ₀M = 0.080 T). The moments within atomic spheres, whose radii are about 0.4 of each atom's shortest bond and so grow with it, are Np 1.01, O −0.04 μB.", "No state is clearly lower than this one, of those found from four collinear starts. On the structure relaxed from parallel spins, rougher runs with fewer k-points give the states these energies in meV per Np, by the share of Np–Np pairs that are opposed: 2/3 at 5.90 Å, −1.5; half at 5.90 Å, −0.9; parallel, 0; no moments, +654. With the full k-points, and relaxed only where that promised a gain, the best other state lies 1.1 meV per Np lower. That is within these runs' error, and here parallel spins are shown. In the list, the state at +654 is a metal."], "run_times": {"this_calculation": ["The learned potential PET-OMat, finite-difference Hessian to precondition DFT's relaxation (10 atoms): 9 s on 4 vCPUs (Intel Xeon)."]}}], "notes_on_the_results": {"notes": ["HSE06 with spin–orbit coupling isn't set up here for magnets. The change that the coupling makes in r²SCAN would leave a gap of 3.72 eV, but what it does to this partly filled shell there needn't hold in HSE06."]}, "run_times": {"this_property": ["Our DFT code, HSE06 single point with band energies, 2 runs (20 atoms, 32 k-points, bands at 1 k-point, spin-polarised): 1.9 to 3.5 min each on 16 vCPUs.", "Our DFT code, PBEsol+U single point, 2 runs (20 atoms, 8 k-points, spin-polarised): 7 to 10 s each on 4 vCPUs (AMD EPYC).", "Our DFT code, PBEsol+U search for the lowest filling of the orbitals (20 atoms, 8 k-points, spin-polarised, light settings): 5 s on 4 vCPUs (AMD EPYC).", "Together these used 88 vCPU-minutes."]}}